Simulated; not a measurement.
{"series": "Capture at the levels of Fe_Zr in monoclinic ZrO₂", "what_changes": "the charge", "about": "These values are gathered from the members' own records, and the series may have further members that aren't given here. A pair of members is compared in the methods that have both. The methods disagree on it if two put it in opposite orders, each by more than any stated margin, and it's otherwise too close to tell if one is within that margin. Signs are counted likewise. A percentage is null where the mean size is within the margin. Agreement between methods doesn't show that they're right.", "quantities": [{"quantity": "the level above the valence band, in eV", "methods_and_checks": ["DFT, in supercells of 120 to 224 sites, with the screened hybrid HSE06, r²SCAN with 1/ε∞ of exact exchange (DD-r²SCAN), the middle-range hybrid HISS and plain r²SCAN. Each has its own band edges and its own curves, along the line between the two charges' minima. A small v is a vacancy. HSE06's levels passed their lab check, missing 55 measured ones, mostly in Si, Ge and GaN, by 0.13 eV on average (10% of the gap), while HISS's and r²SCAN's failed it. HSE06's differences within a host missed by 0.14 eV, nearly their own mean size, its only three in oxides were about 0.4 eV too shallow, and no gate oxide or silicon nitride was checked."], "members": [{"member": "(+2/+1)", "note": "Its own record has further notes. It's outside the gap in r²SCAN.", "HSE06": 0.41, "DD-r²SCAN": 0.81, "HISS": 0.88, "r²SCAN": -0.16}, {"member": "(+1/0)", "note": "Its own record has further notes.", "HSE06": 0.76, "DD-r²SCAN": 1.18, "HISS": 1.33, "r²SCAN": 0.06}, {"member": "(0/-1)", "note": "Its own record has further notes.", "HSE06": 0.79, "DD-r²SCAN": 0.99, "HISS": 0.93, "r²SCAN": 0.69}, {"member": "(-1/-2)", "note": "Its own record has further notes.", "HSE06": 3.44, "DD-r²SCAN": 3.96, "HISS": 3.71, "r²SCAN": 3.05}], "agreement": {"margin": 0.03, "all methods": {"on_each_member's_sign": {"agree": 3}, "on_each_pair's_order": {"agree": 5}}, "DD-r²SCAN against HSE06": {"on_each_member's_sign": {"agree": 4, "disagree": 0}, "on_each_pair's_order": {"agree": 5, "disagree": 0}, "mean_difference": 0.385, "mean_absolute_difference_as_percent_of_the_mean_size": 28.5, "mean_absolute_difference_in_changes_between_members_as_percent_of_their_mean_size": 10.7}, "HISS against HSE06": {"on_each_member's_sign": {"agree": 4, "disagree": 0}, "on_each_pair's_order": {"agree": 5, "disagree": 0}, "mean_difference": 0.363, "mean_absolute_difference_as_percent_of_the_mean_size": 26.9, "mean_absolute_difference_in_changes_between_members_as_percent_of_their_mean_size": 16.3}, "r²SCAN against HSE06": {"on_each_member's_sign": {"agree": 3}, "on_each_pair's_order": {"agree": 5, "disagree": 0}, "mean_difference": -0.44, "mean_absolute_difference_as_percent_of_the_mean_size": 32.6, "mean_absolute_difference_in_changes_between_members_as_percent_of_their_mean_size": 21.7}}}, {"quantity": "the mean of the two charges' relaxation energies, in eV", "methods_and_checks": ["DFT, in supercells of 120 to 224 sites, with the screened hybrid HSE06, r²SCAN with 1/ε∞ of exact exchange (DD-r²SCAN), the middle-range hybrid HISS and plain r²SCAN. Each has its own band edges and its own curves, along the line between the two charges' minima. A small v is a vacancy. These missed their lab check: 20 in HSE06, mostly in GaN, were too large by 0.17 eV on average (53% of their mean), as an offset and not a factor, though changes within a host were good to 28%."], "members": [{"member": "(+2/+1)", "note": "Its own record has further notes. HSE06's, DD-r²SCAN's and r²SCAN's rest on an extended curve.", "HSE06": 1.11, "DD-r²SCAN": 1.21, "HISS": 1.34}, {"member": "(+1/0)", "note": "Its own record has further notes. HSE06's, DD-r²SCAN's and r²SCAN's rest on an extended curve. In HSE06 and DD-r²SCAN Fe_Zr(0) changes its electronic state on the way to the conduction band, probably as its remaining hole hops to the carrier's atom.", "HSE06": 1.21, "DD-r²SCAN": 1.31, "HISS": 1.45}, {"member": "(0/-1)", "note": "Its own record has further notes. HSE06's and r²SCAN's rest on an extended curve.", "HSE06": 1.09, "DD-r²SCAN": 1.03, "HISS": 1.13, "r²SCAN": 1.01}, {"member": "(-1/-2)", "note": "Its own record has further notes.", "HSE06": 0.94, "DD-r²SCAN": 0.97, "HISS": 1.04, "r²SCAN": 0.78}]}, {"quantity": "the classical barrier to capturing an electron, in eV, where the level is in the gap and the curves give one under 2.5", "methods_and_checks": ["DFT, in supercells of 120 to 224 sites, with the screened hybrid HSE06, r²SCAN with 1/ε∞ of exact exchange (DD-r²SCAN), the middle-range hybrid HISS and plain r²SCAN. Each has its own band edges and its own curves, along the line between the two charges' minima. A small v is a vacancy. These missed their lab check: half of 16 in HSE06 were 0.12 to 2.3 eV where the measured activation energy is under 0.09, so a high one doesn't show that the real capture is slow."], "members": [{"member": "(+2/+1)", "note": "Its own record has further notes. HSE06's is over 2.5."}, {"member": "(+1/0)", "note": "Its own record has further notes. HSE06's, DD-r²SCAN's and r²SCAN's rest on an extended curve. In HSE06 and DD-r²SCAN Fe_Zr(0) changes its electronic state on the way to the conduction band, probably as its remaining hole hops to the carrier's atom."}, {"member": "(0/-1)", "note": "Its own record has further notes. r²SCAN's rests on an extended curve."}, {"member": "(-1/-2)", "note": "Its own record has further notes. HSE06's, DD-r²SCAN's, HISS's and r²SCAN's rest on an extended curve.", "r²SCAN": 0.04}]}, {"quantity": "the classical barrier to capturing a hole, in eV, where the level is in the gap and the curves give one under 2.5", "methods_and_checks": ["DFT, in supercells of 120 to 224 sites, with the screened hybrid HSE06, r²SCAN with 1/ε∞ of exact exchange (DD-r²SCAN), the middle-range hybrid HISS and plain r²SCAN. Each has its own band edges and its own curves, along the line between the two charges' minima. A small v is a vacancy. These missed their lab check: half of 16 in HSE06 were 0.12 to 2.3 eV where the measured activation energy is under 0.09, so a high one doesn't show that the real capture is slow."], "members": [{"member": "(+2/+1)", "note": "Its own record has further notes. DD-r²SCAN's rests on an extended curve.", "DD-r²SCAN": 0.03, "HISS": 0.04}, {"member": "(+1/0)", "note": "Its own record has further notes. HSE06's, DD-r²SCAN's and r²SCAN's rest on an extended curve.", "HSE06": 0.04, "DD-r²SCAN": 0.0, "HISS": 0.0}, {"member": "(0/-1)", "note": "Its own record has further notes. HSE06's, DD-r²SCAN's and r²SCAN's rest on an extended curve.", "HSE06": 0.01, "DD-r²SCAN": 0.01, "HISS": 0.0, "r²SCAN": 0.01}, {"member": "(-1/-2)", "note": "Its own record has further notes."}]}]}